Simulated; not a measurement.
{"formula": "Ba4BiTe2Cl", "space_group": "I4/mmm", "property": "relaxed structure and formation energy", "method": {"name": "r²SCAN+rVV10", "program": "dft"}, "notes": ["A learned potential took the relaxation's first steps, and DFT finished it. No distortion of lower symmetry was looked for, except any that an order of spins or orbitals brings, so the crystal may be unstable against one.", "The values with spin–orbit coupling rest on a further run, with no atom moved. All the others leave it out.", "The hull is built from a list of measured and predicted phases of these elements, in the same method. Most of those were relaxed by a learned potential and then loosely by DFT, which in a few left the potential's cell as it was.", "Without spin–orbit coupling, which lowers free atoms of Tl, Pb, Bi and Po, the cohesive energy is too high.", "A label such as Ba1 counts that element's sites, in the structure's order.", "The formation energy is relative to bcc Ba, rhombohedral Bi, trigonal Te and Cl₂ molecules.", "Our list of phases has no other structure of this formula, so none was compared.", "Its two gaps alone don't show whether spin–orbit coupling has inverted the bands.", "Without spin–orbit coupling, the gap in r²SCAN+rVV10 of a compound of Pb, Bi or Po can be far wider than the real one, as it is in PbTe and Bi₂Te₃.", "With spin–orbit coupling a gap in r²SCAN+rVV10 is usually too narrow, unless the bands are inverted, so it needn't be nearer the real one than the gap without."], "caution": "Some of these results are doubtful; see the notes after them.", "values": {"formation_energy_eV_per_atom": -1.974, "energy_above_hull_meV_per_atom": 49, "cohesive_energy_eV_per_atom": 4.2, "band_gap_eV": 0.68, "gap_is_direct": false, "least_direct_gap_eV": 0.7, "density_g_per_cm3": 5.18, "volume_Å3_per_atom": 42.02, "magnetic_order": "none", "formation_energy_with_spin_orbit_eV_per_atom": -1.967, "band_gap_with_spin_orbit_eV": 0.28, "least_direct_gap_with_spin_orbit_eV": 0.29, "dimensions_of_bonding": 3, "is_polar": false, "nearest_neighbours_Å": {"Ba–Bi": 3.46, "Ba–Cl": 3.48, "Ba–Te": 3.48}, "neighbours": {"Ba1": "2 Bi at 3.48 Å, 2 Cl at 3.48 Å and 2 Te at 3.48 Å", "Ba2": "1 Bi at 3.46 Å, 4 Te at 3.48 Å and 1 Cl at 3.50 Å", "Bi": "6 Ba (2 at 3.46 and 4 at 3.48 Å) [octahedron]", "Te": "6 Ba at 3.48 Å", "Cl": "6 Ba (4 at 3.48 and 2 at 3.50 Å)"}, "lowest_mixture_of_other_formulas": [{"formula": "BaTe", "space_group": "Fm-3m", "share_of_atoms": 0.5, "formation_energy_eV_per_atom": -2.114, "structure_is_from": "the Materials Project"}, {"formula": "Ba5Bi3Cl", "space_group": "P6_3/mcm", "share_of_atoms": 0.375, "formation_energy_eV_per_atom": -1.566, "structure_is_from": "our own calculations"}, {"formula": "BaCl2", "space_group": "Pnma", "share_of_atoms": 0.125, "formation_energy_eV_per_atom": -3.03, "structure_is_from": "the Materials Project"}], "energy_above_that_mixture_meV_per_atom": 49}, "structure": {"cell": {"a": 6.953, "c": 13.91}, "sites": [["Ba", "4c", 0, 0.5, 0], ["Ba", "4e", 0, 0, 0.2485], ["Bi", "2a", 0, 0, 0], ["Te", "4d", 0, 0.5, 0.25], ["Cl", "2b", 0, 0, 0.5]], "relaxed_in": "r²SCAN+rVV10", "before_relaxation": {"source": "a calculated one from the Alexandria database", "space_group": "I4/mmm", "cell": {"a": 7.037, "c": 14.108}, "sites": [["Ba", "4c", 0, 0.5, 0], ["Ba", "4e", 0, 0, 0.2465], ["Bi", "2a", 0, 0, 0], ["Te", "4d", 0, 0.5, 0.25], ["Cl", "2b", 0, 0, 0.5]]}}, "notes_on_the_results": {"notes": ["With a gap as narrow as this crystal's, r²SCAN+rVV10 can put the wrong valley lowest, as it does in Ge.", "Through its 2 Te and 2 Cl, Ba1 shares edges with 4 Ba, and corners with 12 Ba (Ba–Te/Cl–Ba 90 to 180°). Through its 4 Te and 1 Cl, Ba2 shares edges with 8 Ba, and corners with 9 Ba (Ba–Te/Cl–Ba 90 to 180°). That count leaves out Bi.", "No moments survive from a start with parallel spins.", "The band gap is indirect, from the zone-boundary point k = (0, 0, 1) to Γ. The least direct gap lies at the zone-boundary point k = (0, 0, 1). Here k is in the reciprocal axes of the conventional cell."], "on_the_method": {"known_error": "On compounds with a large volume per atom in our tests, it missed measured formation enthalpies by 0.06 eV per atom and volumes by 1.7% on average. Its competing phases and elements may have used any of our builds. Put on one zero, their energies agreed within 0.13 meV per atom in nine of ten, but about one magnetic run in fifty ended in another state."}}, "run_times": {"relaxation_and_ground_state": ["The learned potential PET-MAD, first guess at the structure, which DFT may not use (8 atoms): 12 s on 4 vCPUs (AMD EPYC).", "r²SCAN+rVV10 single point, 2 runs (8 atoms, 32 k-points): 9 s and 17 s (spin-polarised) on 4 vCPUs (Intel Xeon).", "r²SCAN+rVV10 relaxation (8 atoms, 75 k-points, 5 steps): 26 s on 4 vCPUs (Intel Xeon).", "r²SCAN+rVV10 relaxation (8 atoms, 147 k-points, 2 steps): 10 s on 16 vCPUs (Intel Xeon).", "r²SCAN+rVV10 single point with band energies (8 atoms, 75 k-points, bands at 62 k-points): 12 s on 16 vCPUs (Intel Xeon).", "r²SCAN+rVV10 single point with band energies (8 atoms, 75 k-points, bands at 11 k-points): 18 s on 4 vCPUs (Intel Xeon).", "r²SCAN+rVV10+SOC single point with band energies, 2 runs (8 atoms, 32 k-points): 11 s (bands at 6 k-points) and 13 s (with a search for the band edges over many further k-points) on 16 vCPUs (Intel Xeon).", "Together these used 18 vCPU-minutes."]}}